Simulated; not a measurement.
{"formula": "Ba2SmCu3O6", "space_group": "P4/mmm", "property": "altermagnetism and spin splitting", "method": {"name": "r²SCAN+U (U = 3 eV on Cu)", "program": "our DFT code", "known_error": "Its classing of a given order agreed with a second analysis for all 137 antiferromagnets in our tests, so it is as sure as the calculated order and structure."}, "notes": ["The class leaves out the moments of the 4f electrons that are held in the core, and so holds only while those have no order of their own.", "The remaining notes are on the crystal's structure and ground state.", "Sm is calculated as trivalent, with its 4f electrons held in the core, so their moment and levels are left out. Its PAW file is pslibrary's, regenerated with an added f projector that was set by agreement with VASP.", "Sm's empty 4f level may really lie below the conduction band, and narrow the gap.", "In our tests on ten oxides and oxychlorides of divalent Cu, the gap in r²SCAN with a U missed measured ones by 0.4 eV on average, and was from 1.0 too narrow to 0.4 too wide.", "r²SCAN+U can choose the wrong magnetic order, or give one to a crystal that really has none."], "values": {"is_altermagnet_without_4f_moments": false, "largest_spin_moment_within_a_sphere_without_4f_moments_μB": 0.59}, "structure": {"cell": {"a": 3.88, "c": 11.887}, "sites": [["Ba", "2g", 0, 0, 0.3071], ["Sm", "1a", 0, 0, 0], ["Cu", "1d", 0.5, 0.5, 0.5], ["Cu", "2h", 0.5, 0.5, 0.1431], ["O", "2h", 0.5, 0.5, 0.3477], ["O", "4i", 0, 0.5, 0.1252]], "relaxed_in": "r²SCAN+U (U = 3 eV on Cu)", "starting_structure": "a calculated one from the Materials Project"}, "ground_state": {"method": "r²SCAN+U", "program": "our DFT code", "energy_above_hull_meV_per_atom": 0, "magnetic_order_without_4f_moments": "antiferromagnetic"}, "notes_on_the_results": {"notes": ["In the calculated order, spins are opposed in all of the Cu2–Cu2 pairs at 3.40 Å and in all at 3.88 Å. An element's sites are numbered as they come in the structure. The real crystal's pattern can be another.", "It isn't an altermagnet, since a translation takes one spin's atoms to the other's, which makes the two spins' bands the same at every k-point. None of the orders that were searched is one."]}}